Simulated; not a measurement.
{"property": "binding of a point defect to a dislocation", "host": "Si", "host_structure": "diamond-cubic", "dislocation": "30° Shockley partial", "burgers_vector": "1/6⟨112⟩, 2.22 Å long", "line": "⟨110⟩", "glide_plane": "{111}", "form": "glide set, with its core atoms paired along the line", "defect": "interstitial Si", "series": ["Interstitials at the 30° Shockley partial in Si, by defect", "Interstitial Si at the dislocations of Si, by dislocation", "Interstitial Si at the 30° Shockley partial in diamond-cubic elements, by host"], "definition": "The defect's energy in the perfect crystal less that at its best place found at the core, each over the same cell without it, so that a positive value means attraction. The defect is defined by the atoms added and removed, and may take any shape. The main value has the Fermi level at the middle of each method's own gap, and on each side the charge that HSE06 makes stable there, among those found. The cores' own bands keep their filling.", "cell": "A periodic cell of 576 atoms, 15.4 Å long along the line, has two straight dislocations of opposite sign, joined by a ribbon of intrinsic stacking fault. Each lies 18 Å from the nearest other, and the cell was strained to cancel its mean stress, except along the line. One dislocation takes the defect.", "method": "Plane-wave PAW DFT in our DFT code, at 0 K, with no vibrations or spin–orbit coupling. Every run has a cutoff of 330 eV (the middle of its fade, and below the program's default for many elements) and Gaussian smearing of 0.01 eV. r²SCAN relaxed the structures, at its own lattice. The values in HSE06 and a dielectric-dependent r²SCAN hybrid (8.5% exact exchange, which is 1/ε∞ in r²SCAN) are single points on those. Each supercell's energy follows our DFT code's search for lower electronic states, magnetic ones included. The reference is a perfect supercell of 576 atoms with the same length along the line. Forces are under 0.02 eV/Å, at the k-point (¼, ¼, ¼). Charged cells have Kumagai and Oba's correction, with r²SCAN's static permittivity (a mean of 11.7), and the two cells are aligned by the potential at the atoms farthest from the cores. A charge counts only where our own test finds its carriers bound to the defect, and not spread through the cell or along a core. A carrier that only a hybrid's own relaxation would trap is missed.", "search": "At the core the learned potential PET-MAD made 96 relaxations, from unlike hollows and other places and from random leaps. At each charge of the main search another learned potential relaxed 76 starts. DFT relaxed 15 structures: the lowest of those, and at other charges its own lowest. The perfect crystal was searched likewise, with 15 in DFT.", "known_errors": "This kind of calculation missed its small check against measurements. In Si, r²SCAN binds neutral O 44% and neutral B 90% more strongly than measured, and neutral Au 53% more weakly, though measurements average over sites. A weaker check of sites, mostly against images of nitride alloys, passed with 9 of 10: in eight cases in GaN, AlN and diamond (four from one experiment) r²SCAN puts the solute on the observed side of the core, as its size alone would, and in GaN it picks the dislocation that gathers more Al, but not the one that gathers more Mg. Binding energies in other hosts, and the charge levels, are unchecked. In 15 repeats, a cell with 1.8 times the atoms changed r²SCAN's binding by 0.025 eV (3%) on average, and by up to 0.08 eV (20%) for a charged dopant in GaAs. In 5, a longer line changed it by 0.016 eV (1%) on average. In 29 random cases, two searches from different seeds, one twice as wide and neither with exchanges of atoms, gave main values within 0.05 eV in 25. For a vacancy and an interstitial in SiC they differed by 0.6 and 0.7 eV (19 and 66%). In 6 cases the energy at some charge differed by over 0.1 eV, so the other charges and the levels are less sure. On 67 bindings in 14 semiconductors, r²SCAN in VASP differed by 0.024 eV (2%) on average, and at most by 0.18 eV (43%), for Cu in InP. That leaves out five in which VASP ended in another spin state, and those in which it gave no value. In 58 tests of r²SCAN, PBEsol and RPBE on small cells, these settings gave forces within 0.5% of those at 600 eV with the default cores.", "charge": {"at_the_core": 0, "in_the_perfect_crystal": 2}, "binding_energy_eV": {"r²SCAN": 1.52, "HSE06": 1.49, "dielectric-dependent r²SCAN hybrid": 1.58}, "agreement": "All find attraction. They span 0.09 eV, or 6% of their mean size.", "by_charge": {"+2": {"r²SCAN at the core": "a central Si with 6 Si at 2.45–2.88 Å, 0.0 μB, and metastable, as freeing carriers to a band gains 0.09 eV", "r²SCAN in the perfect crystal": "a central Si with 10 Si at 2.45–2.79 Å, 0.0 μB"}, "+1": {"r²SCAN at the core": "a central Si with 5 Si at 2.42–2.71 Å, 1.0 μB", "r²SCAN in the perfect crystal": "a central Si with 7 Si at 2.40–2.79 Å, 1.0 μB", "binding_eV": {"r²SCAN": 1.27, "HSE06": 1.32}}, "0": {"r²SCAN at the core": "a central Si with 4 Si at 2.26–2.73 Å, 0.0 μB", "r²SCAN in the perfect crystal": "a central Si with 6 Si at 2.37–2.38 Å, 0.0 μB", "binding_eV": {"r²SCAN": 1.63, "HSE06": 1.79}}, "−1": {"r²SCAN at the core": "4 Si at 1.10–2.15 Å from the defect's middle, 1.0 μB, but not stable while the clean core is neutral, so the core itself may hold these carriers", "r²SCAN in the perfect crystal": "4 Si at 1.16–2.15 Å from the defect's middle, 1.0 μB"}, "−2": {"r²SCAN at the core": "4 Si at 1.08–2.15 Å from the defect's middle, 0.0 μB, but not stable while the clean core is neutral, so the core itself may hold these carriers", "r²SCAN in the perfect crystal": "4 Si at 1.20–2.14 Å from the defect's middle, 0.0 μB, and metastable, as freeing carriers to a band gains 0.20 eV"}}, "charge_levels": {"about": "Transitions between the charges that count, in eV above the perfect crystal's valence edge, so with no shallow, hydrogen-like ones. HSE06 has only the charges that r²SCAN makes stable in or near its gap, at the core or in the crystal. The core's are given only within the window in which the clean core stays neutral, as judged by the clean array's bands and by opening a bond to trap two carriers.", "r²SCAN": {"crystal's_gap": 0.77, "in_the_perfect_crystal": {"+2/+1": 0.42, "+1/0": 0.47}, "window": [0.14, 0.73], "at_the_core": "none found", "binding_eV_with_the_Fermi_level_at_the_window's_ends": [1.02, 1.63]}, "HSE06": {"crystal's_gap": 1.15, "in_the_perfect_crystal": {"+2/+1": 0.7, "+1/0": 0.76, "0/−1": 0.96}, "window": [0.16, 1.11], "at_the_core": {"+1/0": 0.28}, "binding_eV_with_the_Fermi_level_at_the_window's_ends": [0.78, 1.64]}}, "by_place": {"about": "r²SCAN's binding at each unlike place that it relaxed, with the charge 0 there and in the perfect crystal.", "columns": ["x from the core's middle (Å)", "y", "the clean site's volume (% over the crystal's)", "nearest atoms", "binding (eV)"], "rows": [[-0.1, -2.1, 5.0, "a central Si with 4 Si at 2.26–2.73 Å", 1.63], [0.8, 0.6, 3.3, "a central Si with 5 Si at 2.38–2.85 Å", 1.52], [-0.2, 0.9, 1.7, "a central Si with 3 Si at 2.30–2.56 Å", 1.47], [0.4, 1.0, 2.3, "4 Si at 0.91–2.13 Å from the defect's middle", 1.43]]}, "structures_in_r²SCAN": {"about": "Of the main states. Atoms are given in Å from the middle of the defect, with z along the line, and at the core y normal to {111}. The crystal's nearest neighbours are 2.36 Å apart. An interstitial's clean site is the six nearest atoms of the clean cell.", "clean_core": {"period_ang": 7.7, "in_7.70_ang_of_line": {"rings_of_3_4_5_or_7_atoms": {"5": 3}, "atoms_without_their_four_usual_neighbours": {}}, "shortest_and_longest_bonds_ang": {"Si–Si": [2.31, 2.46]}, "least_and_greatest_bond_angle_deg": [90, 126]}, "at_the_core": {"ang_from_the_core's_middle": 2.1, "side": "away from the extra half-plane (stretched)", "clean_site's_Voronoi_volume_percent_over_the_crystal's": 5.0, "electron's_potential_energy_at_the_clean_site_over_the_far_atoms'_eV": -0.18, "nearest_atoms": "a central Si with 4 Si at 2.26–2.73 Å", "host_atoms_that_moved_over_0.3_bonds": 0, "moment_added_to_the_cell_muB": 0.0, "atoms": ["Si 0.01 0.00 0.00", "Si -2.02 -0.15 -0.98", "Si -0.07 -1.40 1.82", "Si 1.84 -0.37 -1.77", "Si -0.47 -1.14 -2.43", "Si 2.08 -0.48 2.12", "Si -1.90 2.13 -1.18", "Si 3.07 -1.23 0.09", "Si 2.22 1.94 -1.58", "Si 0.18 2.94 -2.00", "Si -1.55 -0.42 3.34", "Si 2.12 1.90 2.39", "Si -1.86 1.91 2.91", "Si -0.35 -3.70 1.67", "Si -2.89 2.73 0.91", "Si -0.43 -3.52 -2.24", "Si 3.20 2.72 0.44"]}, "in_the_perfect_crystal": {"nearest_atoms": "a central Si with 10 Si at 2.45–2.79 Å", "host_atoms_that_moved_over_0.3_bonds": 1, "moment_added_to_the_cell_muB": 0.0, "charge_correction_eV": 0.25, "atoms": ["Si 0.00 0.00 0.00", "Si 2.31 0.82 0.00", "Si -0.01 -2.46 0.00", "Si -1.16 0.82 2.00", "Si -1.16 0.82 -2.00", "Si 2.26 -1.60 0.00", "Si -1.14 -1.60 1.96", "Si 1.13 1.61 1.96", "Si -1.14 -1.60 -1.96", "Si 1.13 1.61 -1.96", "Si -2.28 1.61 0.00"]}}, "run_times": ["r²SCAN relaxation of the host alone in the dipole's cell, with a search for lower electronic states, in our DFT code (576 atoms): 293 s on 32 vCPUs (AMD EPYC).", "a search of a defect's sites and shapes, with the learned potential PET-MAD, 2 runs (576 atoms): 265 to 1,178 s each on 16 vCPUs (AMD EPYC).", "r²SCAN relaxation of the defect in the dipole's cell, with a search for lower electronic states, in our DFT code, 15 runs (577 atoms): 511 to 5,001 s each on 32 vCPUs (AMD EPYC, Intel Xeon).", "relaxations with a learned potential, and not DFT, 10 runs (577 atoms): 7 to 19 s each on one shared H100.", "HSE06 single point of the defect in the dipole's cell, with a search for lower electronic states, in our DFT code, 3 runs (577 atoms): 47 to 54 s each on one H100.", "HSE06 single point of the host alone in the dipole's cell, with a search for lower electronic states, in our DFT code (576 atoms): 46 s on one H100.", "HSE06 single point of the defect in the dipole's cell, with a search for lower electronic states, in our DFT code, 2 runs (577 atoms): 45 to 236 s each on one H200.", "r²SCAN relaxation of carriers that the clean core traps, in the dipole's cell, with a search for lower electronic states, in our DFT code, 2 runs (576 atoms): 335 to 360 s each on 32 vCPUs (AMD EPYC).", "dielectric-dependent r²SCAN hybrid single point of the defect in the dipole's cell, with a search for lower electronic states, in our DFT code (577 atoms): 61 s on one H100.", "dielectric-dependent r²SCAN hybrid single point of the host alone in the dipole's cell, with a search for lower electronic states, in our DFT code (576 atoms): 57 s on one H200.", "r²SCAN relaxation of the host alone in the perfect supercell, with a search for lower electronic states, in our DFT code (576 atoms): 321 s on 32 vCPUs (AMD EPYC).", "r²SCAN relaxation of the defect in the perfect supercell, with a search for lower electronic states, in our DFT code, 15 runs (577 atoms): 322 to 1,169 s each on 32 vCPUs (AMD EPYC).", "HSE06 single point of the defect in the perfect supercell, with a search for lower electronic states, in our DFT code, 3 runs (577 atoms): 41 to 51 s each on one H200.", "HSE06 single point of the host alone in the perfect supercell, with a search for lower electronic states, in our DFT code (576 atoms): 47 s on one H100.", "HSE06 single point of the defect in the perfect supercell, with a search for lower electronic states, in our DFT code, 2 runs (577 atoms): 54 to 70 s each on one H100.", "dielectric-dependent r²SCAN hybrid single point of the defect in the perfect supercell, with a search for lower electronic states, in our DFT code (577 atoms): 63 s on one H100.", "dielectric-dependent r²SCAN hybrid single point of the host alone in the perfect supercell, with a search for lower electronic states, in our DFT code (576 atoms): 56 s on one H200."]}